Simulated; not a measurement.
{"formula": "Fe3Co4", "space_group": "R-3m", "property": "core-level shift in X-ray photoemission", "of": {"line": "Fe 2p", "reference": "LaFePO, in space group 129"}, "method": {"name": "r²SCAN without spin–orbit coupling, with a core electron lifted to the Fermi level on one atom in a supercell of 56 atoms, and the valence electrons relaxed (ΔSCF). Our own script subtracts the reference crystal's result", "program": "VASP 6.6.1", "known_error": "Our only tests on magnets were ten lines of Fe, Co, Ni, NiO, Co₃Sn₂S₂, CuBi₂O₄ and VN (to which r²SCAN gives moments), of which divalent Cu's lay 1.5 eV below the measured one, and the others from 0.7 below to 0.4 above, while in ionic oxides without moments most lines were about 1 eV too high."}, "notes": ["The sites of Fe are numbered as the structure lists them, and a value without a site is the mean over its atoms.", "A positive shift is a higher binding energy than the reference's. The initial-state part is from the level's depth in the ground state, and the screening part is positive where the hole is screened less well than in the reference. Satellites, vibrations and surfaces are left out.", "The level's depth is from the crystal's own cell, and the screening part from two runs of the supercell with the same settings, with the hole and without. There the hole's atom is a species of its own, and the others may have softer PAW files.", "The reference was calculated at its structure as relaxed in r²SCAN.", "The remaining notes are on the crystal's structure and ground state.", "r²SCAN puts the magnetic metals Cr, Fe and Co too low in energy beside many of their compounds, so one that has been made can seem unstable, most of all where that element is among its competing phases.", "r²SCAN can give a metal moments that are too large, or that the real one lacks, and can choose the wrong order."], "caution": "The crystal's structure or ground state is in some doubt; see the notes after the results.", "values": {"binding_energy_from_the_fermi_level_eV": 707.86, "binding_energy_shift_eV": 1.06, "initial_state_part_eV": 0.78, "screening_part_eV": 0.28, "binding_energy_from_the_fermi_level_by_site_eV": {"Fe1": 708.03, "Fe2": 707.78}, "binding_energy_shift_by_site_eV": {"Fe1": 1.23, "Fe2": 0.98}, "initial_state_part_by_site_eV": {"Fe1": 0.91, "Fe2": 0.72}, "screening_part_by_site_eV": {"Fe1": 0.32, "Fe2": 0.27}, "counted_from": "the Fermi level", "reference_counted_from": "the Fermi level"}, "structure": {"cell": {"a": 4, "c": 17.171}, "sites": [["Fe", "3a", 0, 0, 0], ["Fe", "6c", 0, 0, 0.428], ["Co", "6c", 0, 0, 0.1418], ["Co", "6c", 0, 0, 0.2858]], "relaxed_in": "r²SCAN", "starting_structure": "a calculated one from the Alexandria database"}, "ground_state": {"method": "r²SCAN", "program": "our DFT code", "energy_above_hull_meV_per_atom": 21, "magnetic_order": "ferromagnetic"}, "notes_on_the_results": {"notes": ["The spins were started in the crystal's ferromagnetic order. The reference, LaFePO, is calculated with no moments allowed, so any shift includes what the moments themselves do. The calculated moment on Fe, if it is real, would split the line into a multiplet. That is left out, since the level is averaged over both spins, so a spectrum's tallest peak may lie elsewhere. The hole changes its atom's valence moment from 3.1 to 2.1 μB at Fe1 and from 3.0 to 2.0 μB at Fe2. A real line then has satellites, and this is the energy of its best screened part.", "The remaining notes are on the crystal's structure and ground state.", "Another structure of this formula, one from Alexandria in space group I4/mmm, lies 21 meV per atom below the crystal."]}, "run_times": {"this_property": ["VASP, r²SCAN ground state with its core levels, 2 runs: 7.3 min (7 atoms, 1,323 k-points, spin-polarised) and 13 min (8 atoms, 648 k-points) on 16 vCPUs (AMD EPYC).", "VASP, r²SCAN ΔSCF core-level binding energy from a ground state and a core-hole run, 3 runs: from 32 min (56 atoms, 49 k-points, spin-polarised) to 51 min (64 atoms, 3×3×3 k-mesh) on 16 vCPUs, summing to 1.9 h.", "Together these used 36 vCPU-hours.", "Its runs, timed or not, include those on its reference."]}}